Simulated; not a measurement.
{"material": "amorphous Al₀.₉Si₀.₁O₁.₅₅ on GaN", "family": "amorphous insulators on GaN and silicon carbide", "design": {"channel": "GaN", "host": "Al", "guest": "Si", "share": 0.1, "nitrogen": 0}, "what": "one periodic stack of amorphous Al₀.₉Si₀.₁O₁.₅₅ and GaN(0001), with two interfaces", "formula": "Al46Ga120H18N120O88Si5", "method": "Quenched from the melt with the learned potential PET-MAD, and partly relaxed in r²SCAN with the channel's inner planes held. The barriers use this stack's line-up, HSE06 edges for the channel, and dielectric-dependent PBE0 edges for the vibrating glass. The channel is two mirrored halves, whose backs are capped with hydrogen and face each other across a gap.", "check_against_measurements": {"summary": "Barriers for holes were compared with 18 photoemission values from three groups, mostly of simple oxides on GaN. A change of insulator within one group's values was 0.63 eV off, against 1.03 eV for predicting no change, but among the metal oxides alone it was hardly better than predicting no change. Barriers for electrons failed the same check (1.6 eV off, no better than no change), and oxynitrides, the interface's own dipole and the other properties are unchecked.", "properties": {"barrier for holes": {"bar": "missed, with an error in a change of 0.63 eV, where 0.5 was allowed and predicting no change gives 1.03", "least_change_taken_as_resolved": "0.65 eV"}}, "failed": {"barrier for electrons": "an error in a change of 1.63 eV, against a bar of 0.50 and 1.60 for predicting no change"}}, "caveats": ["The hybrid's gaps of these glasses can miss those of real films by about 2 eV either way. Silica's is 9.9 eV against a measured 8.9 (Afanas'ev and Stesmans, 2000), and MgO's barriers on GaN are 2.3 eV for holes and 0.1 for electrons, against a measured 1.2 and 2.8 (Supardan and colleagues, 2019)."], "caution": "Some of these results are doubtful; see the notes after them.", "against_photoemission": "This very pair wasn't compared. In the check's Al₂O₃ on GaN, the insulator's conduction edge over the channel's valence edge is 0.13 eV above the median of 3 series of measurements (whose values span 0.8 eV), and the barrier for holes is within 0.1 eV of the median of 2 series of measurements (whose values span 0.8 eV). This design may miss by another amount.", "quench_ps": 13.8, "barriers_ev": {"electrons": 2.771, "holes": 1.578}, "r2scan_gap_at_one_k_point_ev": 2.026, "largest_force_left_ev_angstrom": 0.057, "structure_from_learned_potential": {"lattice_angstrom": [[9.567, 5.524, 0.0], [-9.567, 5.524, 0.0], [0.0, 0.0, 45.666]], "sites_fractional": [["Ga", 0.0005, 0.5024, 0.6148], ["Ga", 0.1666, 0.8462, 0.6155], ["Ga", 0.9874, 0.993, 0.6144], ["Ga", 0.1641, 0.3326, 0.614], ["Ga", 0.333, 0.6668, 0.6125], ["Ga", 0.3409, 0.1673, 0.6156], ["Ga", 0.4955, 0.4997, 0.6109], ["Ga", 0.663, 0.8236, 0.6123], ["Ga", 0.496, 0.9954, 0.6124], ["Ga", 0.6718, 0.3364, 0.6116], ["Ga", 0.8305, 0.6624, 0.6131], ["Ga", 0.8221, 0.1536, 0.6197], ["N", 0.1678, 0.6741, 0.6021], ["N", 0.3333, 0.0016, 0.5989], ["N", 0.1659, 0.1628, 0.603], ["N", 0.3289, 0.4992, 0.5983], ["N", 0.4997, 0.8305, 0.5991], ["N", 0.5017, 0.3351, 0.5998], ["N", 0.6658, 0.6602, 0.5983], ["N", 0.8261, 0.9979, 0.6001], ["N", 0.6654, 0.1639, 0.6016], ["N", 0.8365, 0.5013, 0.5983], ["N", 0.9956, 0.8305, 0.6005], ["N", 0.9906, 0.3263, 0.6031], ["Ga", 0.1667, 0.6682, 0.5582], ["Ga", 0.333, 0.0002, 0.557], ["Ga", 0.1672, 0.1659, 0.5586], ["Ga", 0.3325, 0.4998, 0.5564], ["Ga", 0.5001, 0.8329, 0.5568], ["Ga", 0.4999, 0.333, 0.5571], ["Ga", 0.6671, 0.666, 0.5564], ["Ga", 0.8326, 0.0008, 0.5577], ["Ga", 0.6675, 0.1658, 0.558], ["Ga", 0.8342, 0.5008, 0.5566], ["Ga", 0.9998, 0.8329, 0.5576], ["Ga", 0.9975, 0.3316, 0.5589], ["N", 0.0, 0.5, 0.5435], ["N", 0.1667, 0.8333, 0.5435], ["N", 0.0, 0.0, 0.5435], ["N", 0.1667, 0.3333, 0.5435], ["N", 0.3333, 0.6667, 0.5435], ["N", 0.3333, 0.1667, 0.5435], ["N", 0.5, 0.5, 0.5435], ["N", 0.6667, 0.8333, 0.5435], ["N", 0.5, 0.0, 0.5435], ["N", 0.6667, 0.3333, 0.5435], ["N", 0.8333, 0.6667, 0.5435], ["N", 0.8333, 0.1667, 0.5435], ["Ga", 0.0, 0.5, 0.5007], ["Ga", 0.1667, 0.8333, 0.5007], ["Ga", 0.0, 0.0, 0.5007], ["Ga", 0.1667, 0.3333, 0.5007], ["Ga", 0.3333, 0.6667, 0.5007], ["Ga", 0.3333, 0.1667, 0.5007], ["Ga", 0.5, 0.5, 0.5007], ["Ga", 0.6667, 0.8333, 0.5007], ["Ga", 0.5, 0.0, 0.5007], ["Ga", 0.6667, 0.3333, 0.5007], ["Ga", 0.8333, 0.6667, 0.5007], ["Ga", 0.8333, 0.1667, 0.5007], ["N", 0.1667, 0.6667, 0.4866], ["N", 0.3333, 1.0, 0.4866], ["N", 0.1667, 0.1667, 0.4866], ["N", 0.3333, 0.5, 0.4866], ["N", 0.5, 0.8333, 0.4866], ["N", 0.5, 0.3333, 0.4866], ["N", 0.6667, 0.6667, 0.4866], ["N", 0.8333, 1.0, 0.4866], ["N", 0.6667, 0.1667, 0.4866], ["N", 0.8333, 0.5, 0.4866], ["N", 0.0, 0.8333, 0.4866], ["N", 1.0, 0.3333, 0.4866], ["Ga", 0.1667, 0.6667, 0.4438], ["Ga", 0.3333, 1.0, 0.4438], ["Ga", 0.1667, 0.1667, 0.4438], ["Ga", 0.3333, 0.5, 0.4438], ["Ga", 0.5, 0.8333, 0.4438], ["Ga", 0.5, 0.3333, 0.4438], ["Ga", 0.6667, 0.6667, 0.4438], ["Ga", 0.8333, 1.0, 0.4438], ["Ga", 0.6667, 0.1667, 0.4438], ["Ga", 0.8333, 0.5, 0.4438], ["Ga", 0.0, 0.8333, 0.4438], ["Ga", 1.0, 0.3333, 0.4438], ["N", 0.0, 0.5, 0.4298], ["N", 0.1667, 0.8333, 0.4298], ["N", 0.0, 0.0, 0.4298], ["N", 0.1667, 0.3333, 0.4298], ["N", 0.3333, 0.6667, 0.4298], ["N", 0.3333, 0.1667, 0.4298], ["N", 0.5, 0.5, 0.4298], ["N", 0.6667, 0.8333, 0.4298], ["N", 0.5, 0.0, 0.4298], ["N", 0.6667, 0.3333, 0.4298], ["N", 0.8333, 0.6667, 0.4298], ["N", 0.8333, 0.1667, 0.4298], ["Ga", 0.0, 0.5, 0.3869], ["Ga", 0.1667, 0.8333, 0.3869], ["Ga", 0.0, 0.0, 0.3869], ["Ga", 0.1667, 0.3333, 0.3869], ["Ga", 0.3333, 0.6667, 0.3869], ["Ga", 0.3333, 0.1667, 0.3869], ["Ga", 0.5, 0.5, 0.3869], ["Ga", 0.6667, 0.8333, 0.3869], ["Ga", 0.5, 0.0, 0.3869], ["Ga", 0.6667, 0.3333, 0.3869], ["Ga", 0.8333, 0.6667, 0.3869], ["Ga", 0.8333, 0.1667, 0.3869], ["N", 0.1667, 0.6667, 0.3729], ["N", 0.3333, 1.0, 0.3729], ["N", 0.1667, 0.1667, 0.3729], ["N", 0.3333, 0.5, 0.3729], ["N", 0.5, 0.8333, 0.3729], ["N", 0.5, 0.3333, 0.3729], ["N", 0.6667, 0.6667, 0.3729], ["N", 0.8333, 1.0, 0.3729], ["N", 0.6667, 0.1667, 0.3729], ["N", 0.8333, 0.5, 0.3729], ["N", 0.0, 0.8333, 0.3729], ["N", 1.0, 0.3333, 0.3729], ["H", 0.3333, 1.0, 0.3506], ["H", 0.1667, 0.1667, 0.3506], ["H", 0.3333, 0.5, 0.3506], ["H", 0.5, 0.8333, 0.3506], ["H", 0.6667, 0.6667, 0.3506], ["H", 0.6667, 0.1667, 0.3506], ["H", 0.8333, 0.5, 0.3506], ["H", 0.0, 0.8333, 0.3506], ["H", 1.0, 0.3333, 0.3506], ["Ga", 0.9995, 0.4971, 0.9987], ["Ga", 0.1754, 0.8302, 0.0008], ["Ga", 0.0081, 0.004, 0.9996], ["Ga", 0.1723, 0.3404, 0.9989], ["Ga", 0.3343, 0.6661, 0.0025], ["Ga", 0.3339, 0.1656, 0.9994], ["Ga", 0.494, 0.4922, 0.9991], ["Ga", 0.6682, 0.8373, 0.0011], ["Ga", 0.5053, 0.0023, 0.9999], ["Ga", 0.6636, 0.3292, 0.9979], ["Ga", 0.8346, 0.6665, 0.0066], ["Ga", 0.8401, 0.1688, 0.0017], ["N", 0.1642, 0.6601, 0.0151], ["N", 0.3373, 0.0016, 0.0142], ["N", 0.1689, 0.1705, 0.0134], ["N", 0.3363, 0.4996, 0.0153], ["N", 0.5026, 0.8357, 0.0153], ["N", 0.5004, 0.3315, 0.0142], ["N", 0.6646, 0.6648, 0.0122], ["N", 0.8391, 0.9986, 0.0146], ["N", 0.6732, 0.1701, 0.0139], ["N", 0.8303, 0.4975, 0.0133], ["N", 0.005, 0.834, 0.013], ["N", 0.0049, 0.3347, 0.015], ["Ga", 0.1659, 0.6649, 0.0572], ["Ga", 0.3346, 0.0011, 0.0567], ["Ga", 0.1675, 0.1684, 0.0563], ["Ga", 0.3332, 0.4991, 0.0572], ["Ga", 0.5001, 0.8342, 0.0573], ["Ga", 0.5001, 0.3329, 0.0564], ["Ga", 0.6641, 0.666, 0.057], ["Ga", 0.8345, 0.0003, 0.057], ["Ga", 0.6674, 0.1673, 0.0566], ["Ga", 0.8328, 0.4971, 0.057], ["Ga", 0.0026, 0.8354, 0.0573], ["Ga", 0.0015, 0.3339, 0.0569], ["N", 0.0, 0.5, 0.0709], ["N", 0.1667, 0.8333, 0.0709], ["N", 0.0, 0.0, 0.0709], ["N", 0.1667, 0.3333, 0.0709], ["N", 0.3333, 0.6667, 0.0709], ["N", 0.3333, 0.1667, 0.0709], ["N", 0.5, 0.5, 0.0709], ["N", 0.6667, 0.8333, 0.0709], ["N", 0.5, 0.0, 0.0709], ["N", 0.6667, 0.3333, 0.0709], ["N", 0.8333, 0.6667, 0.0709], ["N", 0.8333, 0.1667, 0.0709], ["Ga", 0.0, 0.5, 0.1137], ["Ga", 0.1667, 0.8333, 0.1137], ["Ga", 0.0, 0.0, 0.1137], ["Ga", 0.1667, 0.3333, 0.1137], ["Ga", 0.3333, 0.6667, 0.1137], ["Ga", 0.3333, 0.1667, 0.1137], ["Ga", 0.5, 0.5, 0.1137], ["Ga", 0.6667, 0.8333, 0.1137], ["Ga", 0.5, 0.0, 0.1137], ["Ga", 0.6667, 0.3333, 0.1137], ["Ga", 0.8333, 0.6667, 0.1137], ["Ga", 0.8333, 0.1667, 0.1137], ["N", 0.1667, 0.6667, 0.1278], ["N", 0.3333, 1.0, 0.1278], ["N", 0.1667, 0.1667, 0.1278], ["N", 0.3333, 0.5, 0.1278], ["N", 0.5, 0.8333, 0.1278], ["N", 0.5, 0.3333, 0.1278], ["N", 0.6667, 0.6667, 0.1278], ["N", 0.8333, 1.0, 0.1278], ["N", 0.6667, 0.1667, 0.1278], ["N", 0.8333, 0.5, 0.1278], ["N", 0.0, 0.8333, 0.1278], ["N", 1.0, 0.3333, 0.1278], ["Ga", 0.1667, 0.6667, 0.1706], ["Ga", 0.3333, 1.0, 0.1706], ["Ga", 0.1667, 0.1667, 0.1706], ["Ga", 0.3333, 0.5, 0.1706], ["Ga", 0.5, 0.8333, 0.1706], ["Ga", 0.5, 0.3333, 0.1706], ["Ga", 0.6667, 0.6667, 0.1706], ["Ga", 0.8333, 1.0, 0.1706], ["Ga", 0.6667, 0.1667, 0.1706], ["Ga", 0.8333, 0.5, 0.1706], ["Ga", 0.0, 0.8333, 0.1706], ["Ga", 1.0, 0.3333, 0.1706], ["N", 0.0, 0.5, 0.1846], ["N", 0.1667, 0.8333, 0.1846], ["N", 0.0, 0.0, 0.1846], ["N", 0.1667, 0.3333, 0.1846], ["N", 0.3333, 0.6667, 0.1846], ["N", 0.3333, 0.1667, 0.1846], ["N", 0.5, 0.5, 0.1846], ["N", 0.6667, 0.8333, 0.1846], ["N", 0.5, 0.0, 0.1846], ["N", 0.6667, 0.3333, 0.1846], ["N", 0.8333, 0.6667, 0.1846], ["N", 0.8333, 0.1667, 0.1846], ["Ga", 0.0, 0.5, 0.2275], ["Ga", 0.1667, 0.8333, 0.2275], ["Ga", 0.0, 0.0, 0.2275], ["Ga", 0.1667, 0.3333, 0.2275], ["Ga", 0.3333, 0.6667, 0.2275], ["Ga", 0.3333, 0.1667, 0.2275], ["Ga", 0.5, 0.5, 0.2275], ["Ga", 0.6667, 0.8333, 0.2275], ["Ga", 0.5, 0.0, 0.2275], ["Ga", 0.6667, 0.3333, 0.2275], ["Ga", 0.8333, 0.6667, 0.2275], ["Ga", 0.8333, 0.1667, 0.2275], ["N", 0.1667, 0.6667, 0.2415], ["N", 0.3333, 1.0, 0.2415], ["N", 0.1667, 0.1667, 0.2415], ["N", 0.3333, 0.5, 0.2415], ["N", 0.5, 0.8333, 0.2415], ["N", 0.5, 0.3333, 0.2415], ["N", 0.6667, 0.6667, 0.2415], ["N", 0.8333, 1.0, 0.2415], ["N", 0.6667, 0.1667, 0.2415], ["N", 0.8333, 0.5, 0.2415], ["N", 0.0, 0.8333, 0.2415], ["N", 1.0, 0.3333, 0.2415], ["H", 0.3333, 1.0, 0.2638], ["H", 0.1667, 0.1667, 0.2638], ["H", 0.3333, 0.5, 0.2638], ["H", 0.5, 0.8333, 0.2638], ["H", 0.6667, 0.6667, 0.2638], ["H", 0.6667, 0.1667, 0.2638], ["H", 0.8333, 0.5, 0.2638], ["H", 0.0, 0.8333, 0.2638], ["H", 1.0, 0.3333, 0.2638], ["O", 0.1334, 0.6787, 0.9124], ["O", 0.6137, 0.1923, 0.6914], ["O", 0.9019, 0.4281, 0.7567], ["O", 0.6001, 0.4529, 0.6933], ["Al", 0.3564, 0.2444, 0.7815], ["O", 0.0223, 0.6477, 0.7972], ["Al", 0.7526, 0.9115, 0.6761], ["O", 0.8891, 0.1678, 0.9624], ["O", 0.2029, 0.8098, 0.9632], ["O", 0.1939, 0.3816, 0.6523], ["O", 0.0401, 0.9498, 0.9025], ["O", 0.9855, 0.8476, 0.8068], ["Al", 0.7057, 0.07, 0.8291], ["Al", 0.5148, 0.5372, 0.8363], ["O", 0.6762, 0.8857, 0.7644], ["Al", 0.761, 0.1666, 0.6946], ["O", 0.4156, 0.179, 0.6532], ["Al", 0.1447, 0.6599, 0.8757], ["O", 0.9458, 0.0785, 0.7973], ["O", 0.0615, 0.9106, 0.7055], ["O", 0.6068, 0.2927, 0.9593], ["O", 0.7085, 0.1513, 0.9144], ["O", 0.9984, 0.2771, 0.9098], ["O", 0.1443, 0.1709, 0.69], ["Al", 0.3588, 0.5284, 0.9408], ["O", 0.359, 0.0831, 0.7075], ["O", 0.3766, 0.6711, 0.9641], ["Al", 0.1616, 0.3057, 0.8955], ["O", 0.1457, 0.8307, 0.7499], ["O", 0.8529, 0.4939, 0.7033], ["Al", 0.0174, 0.1786, 0.7102], ["Al", 0.9029, 0.9406, 0.821], ["O", 0.5241, 0.6368, 0.8673], ["O", 0.6152, 0.2791, 0.7468], ["Al", 0.3939, 0.8359, 0.8306], ["Al", 0.8519, 0.0054, 0.9473], ["O", 0.7961, 0.6009, 0.7609], ["O", 0.7063, 0.148, 0.7966], ["O", 0.6137, 0.6638, 0.8005], ["O", 0.0092, 0.0034, 0.9577], ["O", 0.9366, 0.9589, 0.6534], ["O", 0.4952, 0.4131, 0.7809], ["O", 0.4564, 0.7826, 0.8019], ["O", 0.4056, 0.351, 0.8514], ["O", 0.8333, 0.9925, 0.9078], ["Al", 0.4322, 0.8134, 0.6751], ["Al", 0.0895, 0.0109, 0.6735], ["O", 0.5754, 0.2538, 0.8546], ["O", 0.4365, 0.9568, 0.7447], ["Al", 0.6178, 0.2276, 0.7838], ["O", 0.283, 0.8995, 0.8199], ["O", 0.2876, 0.483, 0.9028], ["O", 0.4496, 0.166, 0.7999], ["O", 0.158, 0.6004, 0.7233], ["Al", 0.513, 0.819, 0.9433], ["Si", 0.8817, 0.8877, 0.8907], ["Al", 0.6641, 0.5316, 0.7908], ["O", 0.4769, 0.5067, 0.6522], ["O", 0.988, 0.5373, 0.6535], ["O", 0.99, 0.1634, 0.7484], ["O", 0.8024, 0.6252, 0.6545], ["Al", 0.5785, 0.144, 0.9353], ["Al", 0.2732, 0.7864, 0.733], ["O", 0.5215, 0.6757, 0.9251], ["O", 0.5329, 0.4304, 0.9052], ["Al", 0.1006, 0.7937, 0.822], ["Al", 0.8331, 0.1501, 0.8943], ["Al", 0.7671, 0.452, 0.7382], ["Al", 0.0207, 0.4324, 0.7311], ["Al", 0.7141, 0.3988, 0.8382], ["O", 0.6746, 0.5323, 0.8327], ["O", 0.3226, 0.7343, 0.8618], ["O", 0.1577, 0.4085, 0.7513], ["Al", 0.0788, 0.2664, 0.7805], ["O", 0.241, 0.9518, 0.9174], ["O", 0.4501, 0.948, 0.6509], ["O", 0.1795, 0.388, 0.9586], ["O", 0.094, 0.7805, 0.861], ["O", 0.3106, 0.0834, 0.8628], ["Al", 0.3445, 0.9991, 0.6728], ["O", 0.7428, 0.7469, 0.6985], ["O", 0.2203, 0.2625, 0.7996], ["O", 0.7775, 0.0912, 0.6601], ["O", 0.9124, 0.9325, 0.8574], ["O", 0.7296, 0.3995, 0.7979], ["O", 0.5352, 0.0011, 0.9606], ["Al", 0.5963, 0.6139, 0.9], ["Al", 0.9943, 0.3478, 0.8449], ["Al", 0.2553, 0.3315, 0.8344], ["O", 0.652, 0.776, 0.6508], ["O", 0.2499, 0.1348, 0.7549], ["O", 0.1114, 0.2705, 0.8575], ["Al", 0.4311, 0.0905, 0.8356], ["O", 0.531, 0.0015, 0.8413], ["O", 0.8854, 0.43, 0.8388], ["Al", 0.1726, 0.0626, 0.9336], ["O", 0.8369, 0.1732, 0.8558], ["O", 0.3371, 0.5143, 0.8315], ["O", 0.713, 0.3661, 0.6519], ["O", 0.9567, 0.4501, 0.961], ["Al", 0.1741, 0.944, 0.8816], ["O", 0.777, 0.7297, 0.8985], ["O", 0.3516, 0.655, 0.6542], ["O", 0.4052, 0.7255, 0.7412], ["O", 0.3084, 0.8375, 0.6943], ["O", 0.4745, 0.1889, 0.9135], ["O", 0.1834, 0.9439, 0.6523], ["O", 0.1182, 0.4995, 0.8643], ["Al", 0.975, 0.7563, 0.7709], ["Si", 0.8446, 0.5091, 0.6681], ["Al", 0.8908, 0.8561, 0.7169], ["O", 0.8679, 0.0029, 0.7071], ["Al", 0.5286, 0.1189, 0.7258], ["O", 0.9436, 0.2916, 0.7042], ["Al", 0.926, 0.4562, 0.7972], ["O", 0.3134, 0.1615, 0.9596], ["O", 0.4522, 0.4495, 0.9595], ["O", 0.3499, 0.5113, 0.7006], ["Al", 0.5562, 0.2992, 0.6753], ["Al", 0.4512, 0.2654, 0.8805], ["O", 0.6891, 0.8754, 0.9609], ["O", 0.3996, 0.8411, 0.92], ["Si", 0.6062, 0.8036, 0.7962], ["O", 0.7182, 0.9124, 0.8208], ["Al", 0.6456, 0.6112, 0.674], ["Al", 0.562, 0.8979, 0.7355], ["Si", 0.3341, 0.502, 0.6662], ["Al", 0.4698, 0.3148, 0.939], ["Al", 0.3341, 0.5809, 0.8678], ["Al", 0.8674, 0.0035, 0.7631], ["O", 0.6839, 0.0835, 0.7283], ["O", 0.0193, 0.3585, 0.805], ["O", 0.5817, 0.867, 0.6962], ["O", 0.2353, 0.212, 0.9101], ["Al", 0.2908, 0.5531, 0.7321], ["Si", 0.2487, 0.8146, 0.9298], ["Al", 0.005, 0.3379, 0.9464], ["Al", 0.2069, 0.0017, 0.7315], ["O", 0.9126, 0.8715, 0.7546]]}, "structure_after_r2scan": {"lattice_angstrom": [[9.567, 5.524, 0.0], [-9.567, 5.524, 0.0], [0.0, 0.0, 45.666]], "sites_fractional": [["Ga", 0.0005, 0.5027, 0.615], ["Ga", 0.1665, 0.8467, 0.6157], ["Ga", 0.9878, 0.9934, 0.6146], ["Ga", 0.1641, 0.3332, 0.6143], ["Ga", 0.3331, 0.6672, 0.6127], ["Ga", 0.3411, 0.1673, 0.6159], ["Ga", 0.4955, 0.5, 0.611], ["Ga", 0.6634, 0.824, 0.6125], ["Ga", 0.496, 0.9956, 0.6126], ["Ga", 0.6716, 0.3363, 0.6118], ["Ga", 0.8306, 0.6624, 0.6132], ["Ga", 0.8221, 0.1536, 0.6197], ["N", 0.1678, 0.6744, 0.6021], ["N", 0.3334, 0.0019, 0.599], ["N", 0.1663, 0.1635, 0.603], ["N", 0.329, 0.4997, 0.5983], ["N", 0.5, 0.8307, 0.5992], ["N", 0.5018, 0.3353, 0.5999], ["N", 0.666, 0.6605, 0.5983], ["N", 0.8263, 0.998, 0.6001], ["N", 0.6654, 0.164, 0.6016], ["N", 0.8365, 0.5013, 0.5984], ["N", 0.9957, 0.8309, 0.6005], ["N", 0.991, 0.3269, 0.6031], ["Ga", 0.1666, 0.6684, 0.5584], ["Ga", 0.333, 0.0003, 0.5572], ["Ga", 0.1672, 0.1661, 0.5588], ["Ga", 0.3325, 0.5, 0.5565], ["Ga", 0.5001, 0.833, 0.557], ["Ga", 0.4999, 0.3331, 0.5573], ["Ga", 0.6672, 0.6661, 0.5565], ["Ga", 0.8326, 0.0008, 0.5578], ["Ga", 0.6675, 0.1659, 0.5582], ["Ga", 0.8342, 0.5008, 0.5567], ["Ga", 0.9997, 0.8329, 0.5577], ["Ga", 0.9975, 0.3316, 0.5591], ["N", 0.0, 0.5, 0.5435], ["N", 0.1667, 0.8333, 0.5435], ["N", 0.0, 0.0, 0.5435], ["N", 0.1667, 0.3333, 0.5435], ["N", 0.3333, 0.6667, 0.5435], ["N", 0.3333, 0.1667, 0.5435], ["N", 0.5, 0.5, 0.5435], ["N", 0.6667, 0.8333, 0.5435], ["N", 0.5, 0.0, 0.5435], ["N", 0.6667, 0.3333, 0.5435], ["N", 0.8333, 0.6667, 0.5435], ["N", 0.8333, 0.1667, 0.5435], ["Ga", 0.0, 0.5, 0.5007], ["Ga", 0.1667, 0.8333, 0.5007], ["Ga", 0.0, 0.0, 0.5007], ["Ga", 0.1667, 0.3333, 0.5007], ["Ga", 0.3333, 0.6667, 0.5007], ["Ga", 0.3333, 0.1667, 0.5007], ["Ga", 0.5, 0.5, 0.5007], ["Ga", 0.6667, 0.8333, 0.5007], ["Ga", 0.5, 0.0, 0.5007], ["Ga", 0.6667, 0.3333, 0.5007], ["Ga", 0.8333, 0.6667, 0.5007], ["Ga", 0.8333, 0.1667, 0.5007], ["N", 0.1667, 0.6667, 0.4866], ["N", 0.3333, 1.0, 0.4866], ["N", 0.1667, 0.1667, 0.4866], ["N", 0.3333, 0.5, 0.4866], ["N", 0.5, 0.8333, 0.4866], ["N", 0.5, 0.3333, 0.4866], ["N", 0.6667, 0.6667, 0.4866], ["N", 0.8333, 1.0, 0.4866], ["N", 0.6667, 0.1667, 0.4866], ["N", 0.8333, 0.5, 0.4866], ["N", 0.0, 0.8333, 0.4866], ["N", 1.0, 0.3333, 0.4866], ["Ga", 0.1667, 0.6667, 0.4438], ["Ga", 0.3333, 1.0, 0.4438], ["Ga", 0.1667, 0.1667, 0.4438], ["Ga", 0.3333, 0.5, 0.4438], ["Ga", 0.5, 0.8333, 0.4438], ["Ga", 0.5, 0.3333, 0.4438], ["Ga", 0.6667, 0.6667, 0.4438], ["Ga", 0.8333, 1.0, 0.4438], ["Ga", 0.6667, 0.1667, 0.4438], ["Ga", 0.8333, 0.5, 0.4438], ["Ga", 0.0, 0.8333, 0.4438], ["Ga", 1.0, 0.3333, 0.4438], ["N", 0.0, 0.5, 0.4298], ["N", 0.1667, 0.8333, 0.4298], ["N", 0.0, 0.0, 0.4298], ["N", 0.1667, 0.3333, 0.4298], ["N", 0.3333, 0.6667, 0.4298], ["N", 0.3333, 0.1667, 0.4298], ["N", 0.5, 0.5, 0.4298], ["N", 0.6667, 0.8333, 0.4298], ["N", 0.5, 0.0, 0.4298], ["N", 0.6667, 0.3333, 0.4298], ["N", 0.8333, 0.6667, 0.4298], ["N", 0.8333, 0.1667, 0.4298], ["Ga", 0.0, 0.5, 0.3869], ["Ga", 0.1667, 0.8333, 0.3869], ["Ga", 0.0, 0.0, 0.3869], ["Ga", 0.1667, 0.3333, 0.3869], ["Ga", 0.3333, 0.6667, 0.3869], ["Ga", 0.3333, 0.1667, 0.3869], ["Ga", 0.5, 0.5, 0.3869], ["Ga", 0.6667, 0.8333, 0.3869], ["Ga", 0.5, 0.0, 0.3869], ["Ga", 0.6667, 0.3333, 0.3869], ["Ga", 0.8333, 0.6667, 0.3869], ["Ga", 0.8333, 0.1667, 0.3869], ["N", 0.1667, 0.6667, 0.3729], ["N", 0.3333, 1.0, 0.3729], ["N", 0.1667, 0.1667, 0.3729], ["N", 0.3333, 0.5, 0.3729], ["N", 0.5, 0.8333, 0.3729], ["N", 0.5, 0.3333, 0.3729], ["N", 0.6667, 0.6667, 0.3729], ["N", 0.8333, 1.0, 0.3729], ["N", 0.6667, 0.1667, 0.3729], ["N", 0.8333, 0.5, 0.3729], ["N", 0.0, 0.8333, 0.3729], ["N", 1.0, 0.3333, 0.3729], ["H", 0.3333, 1.0, 0.3506], ["H", 0.1667, 0.1667, 0.3506], ["H", 0.3333, 0.5, 0.3506], ["H", 0.5, 0.8333, 0.3506], ["H", 0.6667, 0.6667, 0.3506], ["H", 0.6667, 0.1667, 0.3506], ["H", 0.8333, 0.5, 0.3506], ["H", 0.0, 0.8333, 0.3506], ["H", 1.0, 0.3333, 0.3506], ["Ga", 0.9985, 0.4981, 0.9987], ["Ga", 0.1751, 0.8315, 0.0006], ["Ga", 0.0072, 0.005, 0.9996], ["Ga", 0.1715, 0.3418, 0.9989], ["Ga", 0.3338, 0.6672, 0.0026], ["Ga", 0.3331, 0.1669, 0.9992], ["Ga", 0.4931, 0.4929, 0.999], ["Ga", 0.6674, 0.8387, 0.0009], ["Ga", 0.5045, 0.0033, 0.9996], ["Ga", 0.6625, 0.3298, 0.9978], ["Ga", 0.8344, 0.6676, 0.0062], ["Ga", 0.8401, 0.1702, 0.0017], ["N", 0.1638, 0.6615, 0.015], ["N", 0.337, 0.0028, 0.0141], ["N", 0.1683, 0.1718, 0.0134], ["N", 0.3358, 0.5007, 0.0154], ["N", 0.5024, 0.8371, 0.0153], ["N", 0.4998, 0.3325, 0.0142], ["N", 0.6644, 0.6661, 0.0122], ["N", 0.8386, 0.9998, 0.0146], ["N", 0.6727, 0.1708, 0.0138], ["N", 0.8295, 0.4983, 0.0133], ["N", 0.0049, 0.8352, 0.013], ["N", 0.0046, 0.336, 0.0151], ["Ga", 0.1658, 0.6651, 0.057], ["Ga", 0.3348, 0.0013, 0.0565], ["Ga", 0.1675, 0.1686, 0.0562], ["Ga", 0.333, 0.4991, 0.0571], ["Ga", 0.5, 0.8344, 0.0572], ["Ga", 0.4999, 0.3329, 0.0564], ["Ga", 0.664, 0.666, 0.0569], ["Ga", 0.8345, 0.0005, 0.057], ["Ga", 0.6673, 0.1673, 0.0564], ["Ga", 0.8326, 0.4972, 0.0568], ["Ga", 0.0025, 0.8355, 0.0571], ["Ga", 0.0016, 0.334, 0.0569], ["N", 0.0, 0.5, 0.0709], ["N", 0.1667, 0.8333, 0.0709], ["N", 0.0, 0.0, 0.0709], ["N", 0.1667, 0.3333, 0.0709], ["N", 0.3333, 0.6667, 0.0709], ["N", 0.3333, 0.1667, 0.0709], ["N", 0.5, 0.5, 0.0709], ["N", 0.6667, 0.8333, 0.0709], ["N", 0.5, 0.0, 0.0709], ["N", 0.6667, 0.3333, 0.0709], ["N", 0.8333, 0.6667, 0.0709], ["N", 0.8333, 0.1667, 0.0709], ["Ga", 0.0, 0.5, 0.1137], ["Ga", 0.1667, 0.8333, 0.1137], ["Ga", 0.0, 0.0, 0.1137], ["Ga", 0.1667, 0.3333, 0.1137], ["Ga", 0.3333, 0.6667, 0.1137], ["Ga", 0.3333, 0.1667, 0.1137], ["Ga", 0.5, 0.5, 0.1137], ["Ga", 0.6667, 0.8333, 0.1137], ["Ga", 0.5, 0.0, 0.1137], ["Ga", 0.6667, 0.3333, 0.1137], ["Ga", 0.8333, 0.6667, 0.1137], ["Ga", 0.8333, 0.1667, 0.1137], ["N", 0.1667, 0.6667, 0.1278], ["N", 0.3333, 1.0, 0.1278], ["N", 0.1667, 0.1667, 0.1278], ["N", 0.3333, 0.5, 0.1278], ["N", 0.5, 0.8333, 0.1278], ["N", 0.5, 0.3333, 0.1278], ["N", 0.6667, 0.6667, 0.1278], ["N", 0.8333, 1.0, 0.1278], ["N", 0.6667, 0.1667, 0.1278], ["N", 0.8333, 0.5, 0.1278], ["N", 0.0, 0.8333, 0.1278], ["N", 1.0, 0.3333, 0.1278], ["Ga", 0.1667, 0.6667, 0.1706], ["Ga", 0.3333, 1.0, 0.1706], ["Ga", 0.1667, 0.1667, 0.1706], ["Ga", 0.3333, 0.5, 0.1706], ["Ga", 0.5, 0.8333, 0.1706], ["Ga", 0.5, 0.3333, 0.1706], ["Ga", 0.6667, 0.6667, 0.1706], ["Ga", 0.8333, 1.0, 0.1706], ["Ga", 0.6667, 0.1667, 0.1706], ["Ga", 0.8333, 0.5, 0.1706], ["Ga", 0.0, 0.8333, 0.1706], ["Ga", 1.0, 0.3333, 0.1706], ["N", 0.0, 0.5, 0.1846], ["N", 0.1667, 0.8333, 0.1846], ["N", 0.0, 0.0, 0.1846], ["N", 0.1667, 0.3333, 0.1846], ["N", 0.3333, 0.6667, 0.1846], ["N", 0.3333, 0.1667, 0.1846], ["N", 0.5, 0.5, 0.1846], ["N", 0.6667, 0.8333, 0.1846], ["N", 0.5, 0.0, 0.1846], ["N", 0.6667, 0.3333, 0.1846], ["N", 0.8333, 0.6667, 0.1846], ["N", 0.8333, 0.1667, 0.1846], ["Ga", 0.0, 0.5, 0.2275], ["Ga", 0.1667, 0.8333, 0.2275], ["Ga", 0.0, 0.0, 0.2275], ["Ga", 0.1667, 0.3333, 0.2275], ["Ga", 0.3333, 0.6667, 0.2275], ["Ga", 0.3333, 0.1667, 0.2275], ["Ga", 0.5, 0.5, 0.2275], ["Ga", 0.6667, 0.8333, 0.2275], ["Ga", 0.5, 0.0, 0.2275], ["Ga", 0.6667, 0.3333, 0.2275], ["Ga", 0.8333, 0.6667, 0.2275], ["Ga", 0.8333, 0.1667, 0.2275], ["N", 0.1667, 0.6667, 0.2415], ["N", 0.3333, 1.0, 0.2415], ["N", 0.1667, 0.1667, 0.2415], ["N", 0.3333, 0.5, 0.2415], ["N", 0.5, 0.8333, 0.2415], ["N", 0.5, 0.3333, 0.2415], ["N", 0.6667, 0.6667, 0.2415], ["N", 0.8333, 1.0, 0.2415], ["N", 0.6667, 0.1667, 0.2415], ["N", 0.8333, 0.5, 0.2415], ["N", 0.0, 0.8333, 0.2415], ["N", 1.0, 0.3333, 0.2415], ["H", 0.3333, 1.0, 0.2638], ["H", 0.1667, 0.1667, 0.2638], ["H", 0.3333, 0.5, 0.2638], ["H", 0.5, 0.8333, 0.2638], ["H", 0.6667, 0.6667, 0.2638], ["H", 0.6667, 0.1667, 0.2638], ["H", 0.8333, 0.5, 0.2638], ["H", 0.0, 0.8333, 0.2638], ["H", 1.0, 0.3333, 0.2638], ["O", 0.129, 0.6822, 0.9121], ["O", 0.615, 0.1929, 0.6914], ["O", 0.9045, 0.4308, 0.7568], ["O", 0.5991, 0.454, 0.6927], ["Al", 0.3564, 0.2482, 0.7809], ["O", 0.0225, 0.6514, 0.7973], ["Al", 0.7527, 0.9115, 0.6765], ["O", 0.89, 0.1705, 0.9625], ["O", 0.2009, 0.812, 0.9629], ["O", 0.1941, 0.384, 0.6525], ["O", 0.0396, 0.9525, 0.9025], ["O", 0.9856, 0.8515, 0.8069], ["Al", 0.7046, 0.0732, 0.8292], ["Al", 0.5157, 0.5436, 0.8363], ["O", 0.6764, 0.8879, 0.7645], ["Al", 0.7624, 0.1672, 0.6948], ["O", 0.4166, 0.1795, 0.6533], ["Al", 0.1421, 0.6632, 0.8754], ["O", 0.9459, 0.0816, 0.7975], ["O", 0.0628, 0.9136, 0.7058], ["O", 0.6038, 0.2931, 0.9594], ["O", 0.7074, 0.1528, 0.9147], ["O", 0.997, 0.2809, 0.9097], ["O", 0.1442, 0.1732, 0.6896], ["Al", 0.3579, 0.5311, 0.9407], ["O", 0.3601, 0.0841, 0.7076], ["O", 0.3758, 0.6733, 0.9643], ["Al", 0.1603, 0.31, 0.8953], ["O", 0.1457, 0.831, 0.7499], ["O", 0.8517, 0.4952, 0.7034], ["Al", 0.0188, 0.1801, 0.7104], ["Al", 0.902, 0.9436, 0.821], ["O", 0.5241, 0.6427, 0.8676], ["O", 0.6177, 0.2805, 0.7466], ["Al", 0.3932, 0.8407, 0.8307], ["Al", 0.8507, 0.0082, 0.9471], ["O", 0.797, 0.6041, 0.7606], ["O", 0.7056, 0.1524, 0.797], ["O", 0.6101, 0.6655, 0.8004], ["O", 0.0067, 0.004, 0.9578], ["O", 0.9376, 0.959, 0.6535], ["O", 0.4951, 0.4166, 0.779], ["O", 0.4557, 0.7874, 0.8021], ["O", 0.4072, 0.3578, 0.8515], ["O", 0.8337, 0.9966, 0.9079], ["Al", 0.4323, 0.814, 0.6754], ["Al", 0.0906, 0.0128, 0.6737], ["O", 0.5768, 0.2591, 0.8542], ["O", 0.4367, 0.9581, 0.7447], ["Al", 0.6179, 0.2317, 0.7839], ["O", 0.2834, 0.9051, 0.8198], ["O", 0.2866, 0.487, 0.9029], ["O", 0.4501, 0.1717, 0.7999], ["O", 0.1595, 0.6015, 0.7235], ["Al", 0.5104, 0.8213, 0.9431], ["Si", 0.8811, 0.8906, 0.8908], ["Al", 0.6621, 0.5347, 0.7901], ["O", 0.4771, 0.5089, 0.652], ["O", 0.9864, 0.5365, 0.6535], ["O", 0.9906, 0.1656, 0.7485], ["O", 0.8022, 0.6256, 0.6543], ["Al", 0.5757, 0.146, 0.9349], ["Al", 0.2738, 0.7871, 0.7333], ["O", 0.5211, 0.6787, 0.9254], ["O", 0.532, 0.4349, 0.9053], ["Al", 0.1011, 0.7983, 0.8217], ["Al", 0.8319, 0.1533, 0.8942], ["Al", 0.7699, 0.4538, 0.7387], ["Al", 0.0231, 0.4334, 0.7314], ["Al", 0.7147, 0.4037, 0.8376], ["O", 0.6737, 0.5363, 0.8321], ["O", 0.3208, 0.7385, 0.8619], ["O", 0.1597, 0.4099, 0.7514], ["Al", 0.079, 0.2682, 0.7806], ["O", 0.241, 0.956, 0.9173], ["O", 0.4496, 0.9476, 0.651], ["O", 0.1786, 0.3916, 0.9588], ["O", 0.0938, 0.7858, 0.8609], ["O", 0.3115, 0.0896, 0.8627], ["Al", 0.345, 0.9993, 0.6731], ["O", 0.745, 0.7486, 0.6984], ["O", 0.2217, 0.2665, 0.7996], ["O", 0.7782, 0.0917, 0.6601], ["O", 0.9088, 0.9329, 0.8575], ["O", 0.7298, 0.4043, 0.7973], ["O", 0.5318, 0.0026, 0.9603], ["Al", 0.5956, 0.618, 0.9001], ["Al", 0.9945, 0.3516, 0.8447], ["Al", 0.2568, 0.3364, 0.8343], ["O", 0.6536, 0.777, 0.6509], ["O", 0.2486, 0.1341, 0.7552], ["O", 0.1127, 0.2752, 0.8574], ["Al", 0.4307, 0.0947, 0.8354], ["O", 0.5303, 0.0056, 0.8417], ["O", 0.885, 0.4327, 0.8383], ["Al", 0.1703, 0.0651, 0.9335], ["O", 0.8367, 0.1762, 0.8558], ["O", 0.3373, 0.5191, 0.8316], ["O", 0.7122, 0.3667, 0.6519], ["O", 0.9552, 0.4514, 0.9611], ["Al", 0.1751, 0.9493, 0.8813], ["O", 0.7767, 0.7334, 0.8996], ["O", 0.3524, 0.6567, 0.6541], ["O", 0.4066, 0.7268, 0.7416], ["O", 0.3086, 0.8381, 0.6945], ["O", 0.4745, 0.1936, 0.9131], ["O", 0.1843, 0.9448, 0.6524], ["O", 0.1167, 0.5028, 0.8645], ["Al", 0.9752, 0.7589, 0.771], ["Si", 0.8434, 0.5092, 0.6683], ["Al", 0.8918, 0.8575, 0.7172], ["O", 0.8692, 0.0043, 0.707], ["Al", 0.5306, 0.1198, 0.7258], ["O", 0.9447, 0.2928, 0.7043], ["Al", 0.9271, 0.4596, 0.7972], ["O", 0.3117, 0.163, 0.9596], ["O", 0.4503, 0.4512, 0.9596], ["O", 0.3518, 0.5147, 0.7007], ["Al", 0.5563, 0.2993, 0.6757], ["Al", 0.4552, 0.2723, 0.8799], ["O", 0.6874, 0.8794, 0.9609], ["O", 0.3962, 0.8416, 0.9198], ["Si", 0.6046, 0.8065, 0.7962], ["O", 0.7167, 0.9152, 0.8209], ["Al", 0.6462, 0.6132, 0.674], ["Al", 0.5624, 0.8991, 0.7357], ["Si", 0.3349, 0.5038, 0.6664], ["Al", 0.4679, 0.3173, 0.9387], ["Al", 0.3328, 0.585, 0.8677], ["Al", 0.8674, 0.0063, 0.7632], ["O", 0.6848, 0.0837, 0.7283], ["O", 0.0203, 0.3618, 0.8049], ["O", 0.5819, 0.8668, 0.6963], ["O", 0.2302, 0.2154, 0.9108], ["Al", 0.2925, 0.5548, 0.7325], ["Si", 0.2458, 0.8174, 0.9295], ["Al", 0.0044, 0.3405, 0.9463], ["Al", 0.2083, 0.0021, 0.7319], ["O", 0.913, 0.8745, 0.7548]]}, "definitions": "The barrier for holes is the channel's valence edge less the insulator's, and that for electrons is the insulator's conduction edge less the channel's. By our own rule, the glass's valence edge passes over one filled level for every 20 anions, which in oxides usually puts it 0.2 to 0.7 eV under the highest, and with nitrogen can put it further. Its conduction edge passes over up to as many empty levels that are spread over fewer than ten atoms.", "notes_on_the_results": {"known_limit": "Against 12 measured cases on GaN and SiC, ten of this method's conduction edges were within about 0.8 eV, as often high as low. MgO's was about 3 eV too low, and that of an oxide of Al and Ti 1.5 eV too high. So a change in the barrier for electrons between insulators was no better than predicting none. "}, "run_times": ["r²SCAN and HSE06 on the channel's crystal (4 atoms): 11 s on 16 vCPUs (Intel Xeon).", "melt, quench and vibrations of the glass with PET-MAD, 6 runs (125 atoms): 2,697 to 4,099 s each on 4 vCPUs (AMD EPYC).", "r²SCAN relaxation of the glass in the DFT code, 6 runs (125 atoms): 99 to 333 s each on 16 vCPUs (AMD EPYC, Intel Xeon).", "levels of the glass in the DFT code, once with HSE06 and twice with dielectric-dependent PBE0, 6 runs (125 atoms): 133 to 356 s each on 16 vCPUs (AMD EPYC, Intel Xeon).", "melt and quench of the insulator on the channel with PET-MAD, 10 runs (307 atoms): 721 to 2,432 s each on 16 vCPUs (AMD EPYC, Intel Xeon).", "r²SCAN relaxation of the stack in the DFT code, 10 runs (397 atoms): 259 to 775 s each on 16 vCPUs (AMD EPYC, Intel Xeon)."]}